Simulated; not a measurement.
{"formula": "CrSb2", "space_group": "Pnnm", "property": "surface energy and work function", "of": {"face": "(1 1 0)", "termination": "Sb, with Sb at 1.24 Å and 2 Cr at 2.10 Å beneath it as cut"}, "method": {"name": "r²SCAN on a slab", "program": "dft", "known_error": "In our r²SCAN tests on four faces of Fe and Ni, work functions were 0.25 to 1.0 eV too low, and Fe's mean surface energy matched measurement; other magnets' are untested."}, "notes": ["The slab was started in the crystal's magnetic order, and no other was tried at the face.", "The surface stress is rough: in our test on one face of a metal, it went from 0.8 to 1.9 N/m with the mesh and the thickness.", "The moments are sizes, for each element's outermost atoms, however deep those lie. Each is within a sphere whose radius is about 0.4 of its atom's shortest bond, so a change in that bond at the face changes the value by that alone.", "The cut breaks 6.5 Cr–Sb (2.76 Å) and 6.5 Sb–Sb (2.86 Å) bonds per nm², for the two new faces together.", "The slab is bare and stoichiometric. A learned potential (PET-OMat) chose its cut and starting positions, from which r²SCAN relaxed it. A reconstruction may have been missed, and no other thickness was tried.", "The values leave out spin–orbit coupling.", "The remaining notes are on the crystal's structure and ground state.", "r²SCAN puts the magnetic metals Cr, Fe and Co too low in energy beside many of their compounds, so one that has been made can seem unstable, most of all where that element is among its competing phases.", "r²SCAN can give a metal moments that are too large, or that the real one lacks, and can choose the wrong order.", "r²SCAN's large moments on Cr made several metals' volumes over 5% too large in our tests."], "caution": "Some of these results are doubtful; see the notes after them.", "values": {"surface_energy_J_per_m2": 1.05, "work_function_eV": 4.65, "tensile_surface_stress_averaged_over_directions_N_per_m": 1.4, "outer_atoms_move_out_from_slab_middle_A": {"Sb": -0.51}, "moment_within_spheres_of_topmost_atoms_μB": {"Cr": 3.32}, "their_moment_within_spheres_in_the_crystal_μB": {"Cr": 3.1}}, "structure": {"cell": {"a": 6.086, "b": 6.952, "c": 3.323}, "sites": [["Cr", "2a", 0, 0, 0], ["Sb", "4g", 0.1766, 0.3649, 0]], "relaxed_in": "r²SCAN", "starting_structure": "a measured one from the Crystallography Open Database", "slab": {"atoms": 36, "thickness_A": 13.7, "surface_cell": {"a": 6.65, "b": 9.83, "gamma": 70.0}}}, "ground_state": {"method": "r²SCAN", "program": "dft", "energy_above_hull_meV_per_atom": 16, "magnetic_order": "antiferromagnetic"}, "notes_on_the_results": {"notes": ["Relaxing moves Sb atoms by up to 1.4 Å, so the values are of a face that has rearranged, and may no longer end as it was cut.", "The remaining notes are on the crystal's structure and ground state.", "In its magnetic order, a distortion strains the crystal by up to 0.2% and shifts atoms by up to 0.02 Å, which is averaged out in the structure that is given."]}, "run_times": {"this_property": ["The learned potential PET-OMat, first guess at the structure, which DFT may not use (12 atoms): 11 s on 4 vCPUs (AMD EPYC).", "The learned potential PET-OMat, screening and relaxations of candidate slabs, 3 runs (at most 96 atoms): from 36 s (1 face) to 7.1 min (14 faces) on 16 vCPUs, summing to 8.9 min.", "r²SCAN relaxation in a fixed cell, 4 runs (spin-polarised, cell with vacuum): from 64 s (36 atoms, 24 k-points, 5 steps) to 7.4 min (24 atoms, 36 k-points, 8 steps) on 16 vCPUs (AMD EPYC), summing to 12 min.", "r²SCAN single point, 7 runs (spin-polarised): from 43 s (12 atoms, 810 k-points) to 2.9 min (48 atoms, 36 k-points, cell with vacuum) on 16 vCPUs (AMD EPYC), summing to 11 min.", "Together these used 8.6 vCPU-hours.", "These runs were for 4 cuts of its faces together."]}}